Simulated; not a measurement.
{"formula": "Ag3Au2Ga3", "space_group": "Cmcm", "property": "optical response and colour of a metal", "method": {"name": "r²SCAN", "program": "dft", "known_error": "In our tests on 21 metals, its reflectance near 633 nm missed the measured one by 4 percentage points in the median, but by 19 to 28 in copper, TiN and AuAl₂, and in an earlier test by 38 in VN."}, "notes": ["The spectrum is that of independent particles, without local fields or spin–orbit coupling. The free electrons' damping isn't calculated, but taken as 0.1 eV. The transitions between bands are smeared by 0.1 eV, and their lifetimes, which would smooth peaks and dips, are left out.", "A reflectance is a flat surface's at normal incidence, and the colour is that of its mirror reflection in daylight. They and ε are means over polarisations. The film is free-standing and has that mean ε, and the sunlight is AM1.5G. The sphere is far smaller than the wavelength, and a value for a range is a mean over photon energy.", "r²SCAN puts the filled d bands of Ag and Au too high, so any transitions from them begin too low, in a true metal by some tenths of an eV.", "The lowest plasmon is taken as the first energy at which ε₁ rises through zero with an ε₂ under 2, or under 5 if that zero is sharp. The strongest peak of energy loss can lie far higher. Over 8 eV ε₁ often grazes zero, so the plasmon can be many eV wide, and another zero could have counted. Its energy hasn't been tested against measurement."], "values": {"unscreened_plasma_energy_of_free_electrons_eV": 5.27, "least_unscreened_plasma_energy_over_polarisations_eV": 5.08, "polarisation_of_plasmon_and_onset": "none, as they are those of the mean ε", "lowest_plasmon_eV": 11.22, "interband_onset_eV": null, "reflectance_percent": {"450 nm": 68, "550 nm": 73, "633 nm": 76, "650 nm": 75}, "permittivity_at_633_nm": {"ε1": -20, "ε2": 22}, "interband_ε2": {"0.5 eV": 123, "0.75 eV": 95, "1 eV": 57, "1.25 eV": 41, "1.5 eV": 33, "2 eV": 20, "3 eV": 9.5, "5 eV": 4.4}, "plasmonic_quality_−ε1/ε2_at_633_nm": 0.93, "colour_CIELAB": {"L*": 89, "a*": 0, "b*": 4, "C*": 4}, "sunlight_absorbed_by_an_opaque_piece_percent": 25, "daylight_through_a_10_nm_film_percent": 21, "width_of_hyperbolic_range_eV": 0.0, "absorption_of_a_small_sphere_in_water_um2_per_um3": {"400 to 700 nm": 14, "700 to 1350 nm": 2.7}, "mean_interband_ε2_from_800_to_2500_nm": 65}, "structure": {"cell": {"a": 3.091, "b": 10.553, "c": 16.988}, "sites": [["Ag", "4c", 0, 0.1268, 0.25], ["Ag", "8f", 0, 0.4735, 0.1342], ["Au", "8f", 0, 0.2585, 0.6151], ["Ga", "4c", 0, 0.8595, 0.25], ["Ga", "8f", 0, 0.1201, 0.015]], "relaxed_in": "r²SCAN", "starting_structure": "a calculated one from the Alexandria database"}, "ground_state": {"method": "r²SCAN", "program": "dft", "energy_above_hull_meV_per_atom": 68, "magnetic_order": "none"}, "notes_on_the_results": {"notes": ["The free electrons' plasma energy is 5.27 eV (5.1 along a, 5.2 along b and 5.5 along c). With the transitions between bands, the lowest plasmon lies at 11.22 eV, where the mean ε₁ rises through zero and ε₂, with the free electrons' part, is 1.7.", "The mean ε₂ of the transitions between bands is already over 1 at 0.3 eV, the lowest energy that is looked at, so no onset is given. A clear window, in which it stays under 1 just above the plasmon, is looked for only where the plasmon lies under 5 eV.", "At 633 nm, depending on the polarisation, it reflects 74% along a, 74% along b and 79% along c, a contrast of 5 points.", "The absorption of a small sphere of it in water has no strong, clear peak between 0.5 and 5 eV, but rises to 117 μm² per μm³ by 5 eV. The sphere's plasmon needs ε₁ near −3.5 and a small ε₂."]}, "run_times": {"this_property": ["r²SCAN single point with independent-particle optics (16 atoms, 216 k-points, 108-point k-mesh for the optics, 218 bands, k·p interpolation between the k-points): 4.8 min on 4 vCPUs (Intel Xeon)."]}}